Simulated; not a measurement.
{"series": "Dopants on 3.12% of the P sites of GaP (7.7×10²⁰ cm⁻³)", "what_changes": "the dopant", "about": "These values are gathered from the members' own records, and the series may have further members that aren't given here. A pair of members is compared in the methods that have both. The methods disagree on it if two put it in opposite orders, each by more than any stated margin, and it's otherwise too close to tell if one is within that margin. Signs are counted likewise. A percentage is null where the mean size is within the margin. Agreement between methods doesn't show that they're right.", "quantities": [{"quantity": "free electrons for each dopant, with holes negative", "methods_and_checks": ["Plane-wave PAW calculations in VASP 6.6.1 (our patched build) of ordered supercells with the undoped lattice, on r²SCAN's structures (with rVV10 in a layered host), with no spin–orbit coupling. Our own script unfolds their bands onto the host's."], "members": [{"member": "C", "HSE06": -1.0, "r²SCAN": -1.0, "TASK": -1.0, "LAK": -1.0}, {"member": "O", "note": "In TASK it has a moment. In TASK other states lie between the host's edges, so the cell's own gap is narrower.", "r²SCAN": 0.0, "TASK": 0.0, "LAK": 0.0}, {"member": "Si", "HSE06": -1.0, "r²SCAN": -1.0, "TASK": -1.0, "LAK": -1.0}, {"member": "S", "HSE06": 1.0, "r²SCAN": 1.0, "TASK": 1.0, "LAK": 1.0}, {"member": "Ge", "note": "In LAK it mixes so much with the band that its mass is rough.", "HSE06": -1.0, "r²SCAN": -1.0, "TASK": -1.0, "LAK": -1.0}, {"member": "Se", "HSE06": 1.0, "r²SCAN": 1.0, "TASK": 1.0, "LAK": 1.0}, {"member": "Te", "HSE06": 1.0, "r²SCAN": 1.0, "TASK": 1.0, "LAK": 1.0}], "agreement": {"margin": 0.15, "all methods": {"on_each_member's_sign": {"agree": 6, "disagree": 0, "too_close_to_tell": 1}, "on_each_pair's_order": {"agree": 15, "disagree": 0, "too_close_to_tell": 6}}, "TASK against r²SCAN": {"on_each_member's_sign": {"agree": 6, "disagree": 0, "too_close_to_tell": 1}, "on_each_pair's_order": {"agree": 15, "disagree": 0, "too_close_to_tell": 6}, "mean_difference": 0.0, "mean_absolute_difference_as_percent_of_the_mean_size": 0.0, "mean_absolute_difference_in_changes_between_members_as_percent_of_their_mean_size": 0.0}, "LAK against r²SCAN": {"on_each_member's_sign": {"agree": 6, "disagree": 0, "too_close_to_tell": 1}, "on_each_pair's_order": {"agree": 15, "disagree": 0, "too_close_to_tell": 6}, "mean_difference": 0.0, "mean_absolute_difference_as_percent_of_the_mean_size": 0.0, "mean_absolute_difference_in_changes_between_members_as_percent_of_their_mean_size": 0.0}, "HSE06 against r²SCAN": {"on_each_member's_sign": {"agree": 6, "disagree": 0}, "on_each_pair's_order": {"agree": 9, "disagree": 0, "too_close_to_tell": 6}, "mean_difference": 0.0, "mean_absolute_difference_as_percent_of_the_mean_size": 0.0, "mean_absolute_difference_in_changes_between_members_as_percent_of_their_mean_size": 0.0}}}, {"quantity": "the change in the gap between the host's band edges, at the undoped lattice, in eV", "methods_and_checks": ["Plane-wave PAW calculations in VASP 6.6.1 (our patched build) of ordered supercells with the undoped lattice, on r²SCAN's structures (with rVV10 in a layered host), with no spin–orbit coupling. Our own script unfolds their bands onto the host's. None of these functionals has the carriers' dynamical screening, which narrows a real doped crystal's gap, and only the hybrid has part of their exchange. The gap's narrowing by carriers missed our check: for Si in β-Ga₂O₃ and Zn in GaAs, HSE06 gave only about 12% of that inferred from measurements, and the meta-GGAs about 5%. For 11 isovalent dopants in tetrahedral hosts and In₂O₃, HSE06's change of gap, with the lattice free, always had the measured sign, and a median error of 0.02 eV, or 18% (15 to 34% in the meta-GGAs). It missed our check on the differences between one host's dopants. The array's shape matters. For 147 dopants in two shapes of cell, scaled to one concentration, r²SCAN's change of gap differed by a median of 0.012 eV (28% of it), and for one in ten by over 0.04 eV, or more than its own size. The edges are the host's own, at Γ and at 0.86 of the way from Γ to X, and each is the mean of any states that the dopant splits, at one k-point of the cell. Its own states, a split-off one or another valley may lie further into the gap."], "members": [{"member": "C", "HSE06": -0.022, "r²SCAN": 0.005, "TASK": 0.002, "LAK": 0.001}, {"member": "O", "note": "In TASK it has a moment. In TASK other states lie between the host's edges, so the cell's own gap is narrower.", "r²SCAN": 0.127, "TASK": 0.123, "LAK": 0.121}, {"member": "Si", "HSE06": -0.152, "r²SCAN": -0.12, "TASK": -0.138, "LAK": -0.132}, {"member": "S", "HSE06": -0.017, "r²SCAN": 0.005, "TASK": 0.002, "LAK": 0.009}, {"member": "Ge", "note": "In LAK it mixes so much with the band that its mass is rough.", "HSE06": -0.186, "r²SCAN": -0.148, "TASK": -0.167, "LAK": -0.174}, {"member": "Se", "HSE06": -0.038, "r²SCAN": -0.009, "TASK": -0.019, "LAK": -0.002}, {"member": "Te", "HSE06": -0.069, "r²SCAN": -0.038, "TASK": -0.06, "LAK": -0.038}], "agreement": {"margin": 0.01, "all methods": {"on_each_member's_sign": {"agree": 4, "disagree": 0, "too_close_to_tell": 3}, "on_each_pair's_order": {"agree": 19, "disagree": 0, "too_close_to_tell": 2}}, "TASK against r²SCAN": {"on_each_member's_sign": {"agree": 4, "disagree": 0, "too_close_to_tell": 3}, "on_each_pair's_order": {"agree": 20, "disagree": 0, "too_close_to_tell": 1}, "mean_difference": -0.0113, "mean_absolute_difference_as_percent_of_the_mean_size": 17.5, "mean_absolute_difference_in_changes_between_members_as_percent_of_their_mean_size": 9.2}, "LAK against r²SCAN": {"on_each_member's_sign": {"agree": 4, "disagree": 0, "too_close_to_tell": 3}, "on_each_pair's_order": {"agree": 19, "disagree": 0, "too_close_to_tell": 2}, "mean_difference": -0.00529, "mean_absolute_difference_as_percent_of_the_mean_size": 13.1, "mean_absolute_difference_in_changes_between_members_as_percent_of_their_mean_size": 12.3}, "HSE06 against r²SCAN": {"on_each_member's_sign": {"agree": 3, "disagree": 0, "too_close_to_tell": 3}, "on_each_pair's_order": {"agree": 14, "disagree": 0, "too_close_to_tell": 1}, "mean_difference": -0.0298, "mean_absolute_difference_as_percent_of_the_mean_size": 55.1, "mean_absolute_difference_in_changes_between_members_as_percent_of_their_mean_size": 8.3}}}, {"quantity": "the change in the gap once the lattice is free, in eV", "methods_and_checks": ["Plane-wave PAW calculations in VASP 6.6.1 (our patched build) of ordered supercells with the undoped lattice, on r²SCAN's structures (with rVV10 in a layered host), with no spin–orbit coupling. Our own script unfolds their bands onto the host's. None of these functionals has the carriers' dynamical screening, which narrows a real doped crystal's gap, and only the hybrid has part of their exchange. The gap's narrowing by carriers missed our check: for Si in β-Ga₂O₃ and Zn in GaAs, HSE06 gave only about 12% of that inferred from measurements, and the meta-GGAs about 5%. For 11 isovalent dopants in tetrahedral hosts and In₂O₃, HSE06's change of gap, with the lattice free, always had the measured sign, and a median error of 0.02 eV, or 18% (15 to 34% in the meta-GGAs). It missed our check on the differences between one host's dopants. The array's shape matters. For 147 dopants in two shapes of cell, scaled to one concentration, r²SCAN's change of gap differed by a median of 0.012 eV (28% of it), and for one in ten by over 0.04 eV, or more than its own size. The edges are the host's own, at Γ and at 0.86 of the way from Γ to X, and each is the mean of any states that the dopant splits, at one k-point of the cell. Its own states, a split-off one or another valley may lie further into the gap. To that is added the undoped host's change of gap, in r²SCAN, under the strain that would free the doped cell."], "members": [{"member": "C", "HSE06": -0.047, "r²SCAN": -0.02, "TASK": -0.023, "LAK": -0.024}, {"member": "O", "note": "In TASK it has a moment. In TASK other states lie between the host's edges, so the cell's own gap is narrower.", "r²SCAN": 0.107, "TASK": 0.103, "LAK": 0.101}, {"member": "Si", "HSE06": -0.148, "r²SCAN": -0.115, "TASK": -0.133, "LAK": -0.127}, {"member": "S", "HSE06": -0.016, "r²SCAN": 0.005, "TASK": 0.002, "LAK": 0.01}, {"member": "Ge", "note": "In LAK it mixes so much with the band that its mass is rough.", "HSE06": -0.178, "r²SCAN": -0.141, "TASK": -0.16, "LAK": -0.166}, {"member": "Se", "HSE06": -0.031, "r²SCAN": -0.002, "TASK": -0.012, "LAK": 0.005}, {"member": "Te", "HSE06": -0.051, "r²SCAN": -0.02, "TASK": -0.042, "LAK": -0.02}], "agreement": {"margin": 0.01, "all methods": {"on_each_member's_sign": {"agree": 5, "disagree": 0, "too_close_to_tell": 2}, "on_each_pair's_order": {"agree": 19, "disagree": 0, "too_close_to_tell": 2}}, "TASK against r²SCAN": {"on_each_member's_sign": {"agree": 5, "disagree": 0, "too_close_to_tell": 2}, "on_each_pair's_order": {"agree": 19, "disagree": 0, "too_close_to_tell": 2}, "mean_difference": -0.0113, "mean_absolute_difference_as_percent_of_the_mean_size": 19.3, "mean_absolute_difference_in_changes_between_members_as_percent_of_their_mean_size": 10.3}, "LAK against r²SCAN": {"on_each_member's_sign": {"agree": 5, "disagree": 0, "too_close_to_tell": 2}, "on_each_pair's_order": {"agree": 19, "disagree": 0, "too_close_to_tell": 2}, "mean_difference": -0.005, "mean_absolute_difference_as_percent_of_the_mean_size": 14.4, "mean_absolute_difference_in_changes_between_members_as_percent_of_their_mean_size": 13.6}, "HSE06 against r²SCAN": {"on_each_member's_sign": {"agree": 4, "disagree": 0, "too_close_to_tell": 2}, "on_each_pair's_order": {"agree": 13, "disagree": 0, "too_close_to_tell": 2}, "mean_difference": -0.0297, "mean_absolute_difference_as_percent_of_the_mean_size": 58.7, "mean_absolute_difference_in_changes_between_members_as_percent_of_their_mean_size": 9.4}}}, {"quantity": "the Fermi level's depth into the valence band, in eV", "methods_and_checks": ["Plane-wave PAW calculations in VASP 6.6.1 (our patched build) of ordered supercells with the undoped lattice, on r²SCAN's structures (with rVV10 in a layered host), with no spin–orbit coupling. Our own script unfolds their bands onto the host's. The rise of the absorption edge, or of the Fermi level over the valence edge, missed our check: for 10 donors in oxides and GaN, HSE06's was always above the measured one, by a median of 0.24 eV, or 82%, and the meta-GGAs' by 0.23 to 0.29 eV. It had the right order in 39 of the 41 pairs of one lab's samples that differ by over 0.05 eV. Between two shapes of cell, for 120 donors and acceptors in r²SCAN, the dopant's effect on the Fermi level differed by a median of 0.006 eV (2% of its depth), and for one in ten by over 0.04 eV (9%). Its effect on the mass differed by under 4% of the mass for nine in ten."], "members": [{"member": "C", "HSE06": 0.215, "r²SCAN": 0.208, "TASK": 0.221, "LAK": 0.2}, {"member": "Si", "HSE06": 0.2, "r²SCAN": 0.196, "TASK": 0.206, "LAK": 0.183}, {"member": "Ge", "note": "In LAK it mixes so much with the band that its mass is rough.", "HSE06": 0.193, "r²SCAN": 0.19, "TASK": 0.198, "LAK": 0.174}], "agreement": {"margin": 0.03, "all methods": {"on_each_member's_sign": {"agree": 3, "disagree": 0}, "on_each_pair's_order": {"agree": 0, "disagree": 0, "too_close_to_tell": 3}}, "r²SCAN against HSE06": {"on_each_member's_sign": {"agree": 3, "disagree": 0}, "on_each_pair's_order": {"agree": 0, "disagree": 0, "too_close_to_tell": 3}, "mean_difference": -0.00467, "mean_absolute_difference_as_percent_of_the_mean_size": 2.3, "mean_absolute_difference_in_changes_between_members_as_percent_of_their_mean_size": null}, "TASK against HSE06": {"on_each_member's_sign": {"agree": 3, "disagree": 0}, "on_each_pair's_order": {"agree": 0, "disagree": 0, "too_close_to_tell": 3}, "mean_difference": 0.00567, "mean_absolute_difference_as_percent_of_the_mean_size": 2.8, "mean_absolute_difference_in_changes_between_members_as_percent_of_their_mean_size": null}, "LAK against HSE06": {"on_each_member's_sign": {"agree": 3, "disagree": 0}, "on_each_pair's_order": {"agree": 0, "disagree": 0, "too_close_to_tell": 3}, "mean_difference": -0.017, "mean_absolute_difference_as_percent_of_the_mean_size": 8.4, "mean_absolute_difference_in_changes_between_members_as_percent_of_their_mean_size": null}}}, {"quantity": "the holes' optical mass, in free electron masses", "methods_and_checks": ["Plane-wave PAW calculations in VASP 6.6.1 (our patched build) of ordered supercells with the undoped lattice, on r²SCAN's structures (with rVV10 in a layered host), with no spin–orbit coupling. Our own script unfolds their bands onto the host's. The masses missed our check against measured plasma energies: for 10 pairs of host and dopant, HSE06's median error was 32%, and the meta-GGAs' 19 to 34%. In HSE06, Mo in In₂O₃ got no mass, and counts as a miss. P in Ge was within 1%, Sn in In₂O₃ about 10% too light, C in GaAs 45% too heavy, and Nb in SrTiO₃ 65% too light. Two labs' masses for Al in ZnO themselves differ by a factor of 1.8. Between two shapes of cell, for 120 donors and acceptors in r²SCAN, the dopant's effect on the Fermi level differed by a median of 0.006 eV (2% of its depth), and for one in ten by over 0.04 eV (9%). Its effect on the mass differed by under 4% of the mass for nine in ten."], "members": [{"member": "C", "HSE06": 0.451, "r²SCAN": 0.46, "TASK": 0.44, "LAK": 0.491}, {"member": "Si", "HSE06": 0.445, "r²SCAN": 0.453, "TASK": 0.434, "LAK": 0.487}, {"member": "Ge", "note": "In LAK it mixes so much with the band that its mass is rough.", "HSE06": 0.446, "r²SCAN": 0.454, "TASK": 0.436, "LAK": 0.489}], "agreement": {"margin": 0.04, "all methods": {"on_each_member's_sign": {"agree": 3, "disagree": 0}, "on_each_pair's_order": {"agree": 0, "disagree": 0, "too_close_to_tell": 3}}, "r²SCAN against HSE06": {"on_each_member's_sign": {"agree": 3, "disagree": 0}, "on_each_pair's_order": {"agree": 0, "disagree": 0, "too_close_to_tell": 3}, "mean_difference": 0.00833, "mean_absolute_difference_as_percent_of_the_mean_size": 1.9, "mean_absolute_difference_in_changes_between_members_as_percent_of_their_mean_size": null}, "TASK against HSE06": {"on_each_member's_sign": {"agree": 3, "disagree": 0}, "on_each_pair's_order": {"agree": 0, "disagree": 0, "too_close_to_tell": 3}, "mean_difference": -0.0107, "mean_absolute_difference_as_percent_of_the_mean_size": 2.4, "mean_absolute_difference_in_changes_between_members_as_percent_of_their_mean_size": null}, "LAK against HSE06": {"on_each_member's_sign": {"agree": 3, "disagree": 0}, "on_each_pair's_order": {"agree": 0, "disagree": 0, "too_close_to_tell": 3}, "mean_difference": 0.0417, "mean_absolute_difference_as_percent_of_the_mean_size": 9.3, "mean_absolute_difference_in_changes_between_members_as_percent_of_their_mean_size": null}}}, {"quantity": "the holes' optical mass over that of the undoped host's rigid bands with as many, less one, in %", "methods_and_checks": ["Plane-wave PAW calculations in VASP 6.6.1 (our patched build) of ordered supercells with the undoped lattice, on r²SCAN's structures (with rVV10 in a layered host), with no spin–orbit coupling. Our own script unfolds their bands onto the host's. Between two shapes of cell, for 120 donors and acceptors in r²SCAN, the dopant's effect on the Fermi level differed by a median of 0.006 eV (2% of its depth), and for one in ten by over 0.04 eV (9%). Its effect on the mass differed by under 4% of the mass for nine in ten."], "members": [{"member": "C", "HSE06": 1.0, "r²SCAN": 2.0, "TASK": 2.0, "LAK": 2.0}, {"member": "Si", "HSE06": 0.0, "r²SCAN": 1.0, "TASK": 1.0, "LAK": 1.0}, {"member": "Ge", "note": "In LAK it mixes so much with the band that its mass is rough.", "HSE06": 0.0, "r²SCAN": 1.0, "TASK": 1.0, "LAK": 2.0}], "agreement": {"margin": 8.0, "all methods": {"on_each_member's_sign": {"agree": 0, "disagree": 0, "too_close_to_tell": 3}, "on_each_pair's_order": {"agree": 0, "disagree": 0, "too_close_to_tell": 3}}, "r²SCAN against HSE06": {"on_each_member's_sign": {"agree": 0, "disagree": 0, "too_close_to_tell": 3}, "on_each_pair's_order": {"agree": 0, "disagree": 0, "too_close_to_tell": 3}, "mean_difference": 1.0, "mean_absolute_difference_as_percent_of_the_mean_size": null, "mean_absolute_difference_in_changes_between_members_as_percent_of_their_mean_size": null}, "TASK against HSE06": {"on_each_member's_sign": {"agree": 0, "disagree": 0, "too_close_to_tell": 3}, "on_each_pair's_order": {"agree": 0, "disagree": 0, "too_close_to_tell": 3}, "mean_difference": 1.0, "mean_absolute_difference_as_percent_of_the_mean_size": null, "mean_absolute_difference_in_changes_between_members_as_percent_of_their_mean_size": null}, "LAK against HSE06": {"on_each_member's_sign": {"agree": 0, "disagree": 0, "too_close_to_tell": 3}, "on_each_pair's_order": {"agree": 0, "disagree": 0, "too_close_to_tell": 3}, "mean_difference": 1.33, "mean_absolute_difference_as_percent_of_the_mean_size": null, "mean_absolute_difference_in_changes_between_members_as_percent_of_their_mean_size": null}}}, {"quantity": "the lattice's mean linear strain over the dopants' density, in Å³", "methods_and_checks": [{"for": ["C", "O", "Si", "Ge"], "about": "r²SCAN in VASP 6.6.1 (our patched build): the stress of an ordered supercell, relaxed at the undoped lattice, over the host's stiffness. Against measured lattices, for 17 dopants in Si, Ge, diamond, GaAs, GaSb and two oxides, the median error in the strain over the dopants' density was 0.25 Å³, or 9%, with every sign right, which passed our check. In those oxides, Nb's in SrTiO₃ was 1% too large, and Sn's in In₂O₃ 37% too small. It has no layered host."}, {"for": ["S", "Se", "Te"], "about": "r²SCAN in VASP 6.6.1 (our patched build): the stress of an ordered supercell, relaxed at the undoped lattice, over the host's stiffness. Against measured lattices, for 17 dopants in Si, Ge, diamond, GaAs, GaSb and two oxides, the median error in the strain over the dopants' density was 0.25 Å³, or 9%, with every sign right, which passed our check. In those oxides, Nb's in SrTiO₃ was 1% too large, and Sn's in In₂O₃ 37% too small. It has no layered host. "}], "members": [{"member": "C", "r²SCAN": -6.44}, {"member": "O", "note": "In TASK it has a moment. In TASK other states lie between the host's edges, so the cell's own gap is narrower.", "r²SCAN": -5.11}, {"member": "Si", "r²SCAN": 1.17}, {"member": "S", "r²SCAN": 0.1}, {"member": "Ge", "note": "In LAK it mixes so much with the band that its mass is rough.", "r²SCAN": 1.84}, {"member": "Se", "r²SCAN": 1.8}, {"member": "Te", "r²SCAN": 4.67}]}, {"quantity": "the scattering potential for holes, in eV Å³", "methods_and_checks": ["Plane-wave PAW calculations in VASP 6.6.1 (our patched build) of ordered supercells with the undoped lattice, on r²SCAN's structures (with rVV10 in a layered host), with no spin–orbit coupling. Our own script unfolds their bands onto the host's. The array folds host states near the valence edge onto each other, and the dopant's self-consistent potential mixes them. The scattering potential is the root-mean-square matrix element between those that first become nearly level, about 0.27 eV from the edge and 0.58 Å⁻¹ apart, times the cell's volume. Where a second band is nearly level at the same wavevector, the mean includes the element with it too, which may be zero by symmetry. In the Born approximation the rate of scattering between them goes as its square. It isn't a mobility, and says nothing of scattering between other states. It's left out where the dopant mixes them strongly with further levels. It hasn't been checked against measurements."], "members": [{"member": "C", "HSE06": 31.0, "r²SCAN": 30.0, "TASK": 31.0, "LAK": 30.0}, {"member": "Si", "HSE06": 100.0, "r²SCAN": 94.0, "TASK": 100.0, "LAK": 100.0}, {"member": "Ge", "note": "In LAK it mixes so much with the band that its mass is rough.", "HSE06": 130.0, "r²SCAN": 110.0, "TASK": 130.0, "LAK": 130.0}], "agreement": {"margin": 10.0, "all methods": {"on_each_member's_sign": {"agree": 3, "disagree": 0}, "on_each_pair's_order": {"agree": 3, "disagree": 0}}, "r²SCAN against HSE06": {"on_each_member's_sign": {"agree": 3, "disagree": 0}, "on_each_pair's_order": {"agree": 3, "disagree": 0}, "mean_difference": -9.0, "mean_absolute_difference_as_percent_of_the_mean_size": 10.3, "mean_absolute_difference_in_changes_between_members_as_percent_of_their_mean_size": 19.2}, "TASK against HSE06": {"on_each_member's_sign": {"agree": 3, "disagree": 0}, "on_each_pair's_order": {"agree": 3, "disagree": 0}, "mean_difference": 0.0, "mean_absolute_difference_as_percent_of_the_mean_size": 0.0, "mean_absolute_difference_in_changes_between_members_as_percent_of_their_mean_size": 0.0}, "LAK against HSE06": {"on_each_member's_sign": {"agree": 3, "disagree": 0}, "on_each_pair's_order": {"agree": 3, "disagree": 0}, "mean_difference": -0.333, "mean_absolute_difference_as_percent_of_the_mean_size": 0.4, "mean_absolute_difference_in_changes_between_members_as_percent_of_their_mean_size": 1.0}}}, {"quantity": "the scattering potential for electrons, in eV Å³", "methods_and_checks": ["Plane-wave PAW calculations in VASP 6.6.1 (our patched build) of ordered supercells with the undoped lattice, on r²SCAN's structures (with rVV10 in a layered host), with no spin–orbit coupling. Our own script unfolds their bands onto the host's. The array folds host states near the conduction edge onto each other, and the dopant's self-consistent potential mixes them. The scattering potential is the root-mean-square matrix element between those that first become nearly level, about 0.03 eV from the edge and 1.15 Å⁻¹ apart, times the cell's volume. Where a second band is nearly level at the same wavevector, the mean includes the element with it too, which may be zero by symmetry. In the Born approximation the rate of scattering between them goes as its square. It isn't a mobility, and says nothing of scattering between other states. It's left out where the dopant mixes them strongly with further levels. It hasn't been checked against measurements."], "members": [{"member": "O", "note": "In TASK it has a moment. In TASK other states lie between the host's edges, so the cell's own gap is narrower.", "r²SCAN": 28.0, "TASK": 28.0, "LAK": 30.0}, {"member": "Se", "HSE06": 130.0}, {"member": "Te", "HSE06": 110.0, "r²SCAN": 98.0, "TASK": 120.0, "LAK": 96.0}], "agreement": {"margin": 10.0, "all methods": {"on_each_member's_sign": {"agree": 2, "disagree": 0}, "on_each_pair's_order": {"agree": 1, "disagree": 0}}, "TASK against r²SCAN": {"on_each_member's_sign": {"agree": 2, "disagree": 0}, "on_each_pair's_order": {"agree": 1, "disagree": 0}, "mean_difference": 11.0, "mean_absolute_difference_as_percent_of_the_mean_size": 17.5, "mean_absolute_difference_in_changes_between_members_as_percent_of_their_mean_size": 31.4}, "LAK against r²SCAN": {"on_each_member's_sign": {"agree": 2, "disagree": 0}, "on_each_pair's_order": {"agree": 1, "disagree": 0}, "mean_difference": 0.0, "mean_absolute_difference_as_percent_of_the_mean_size": 3.2, "mean_absolute_difference_in_changes_between_members_as_percent_of_their_mean_size": 5.7}}}, {"quantity": "the Fermi level's depth into the conduction band, in eV", "methods_and_checks": ["Plane-wave PAW calculations in VASP 6.6.1 (our patched build) of ordered supercells with the undoped lattice, on r²SCAN's structures (with rVV10 in a layered host), with no spin–orbit coupling. Our own script unfolds their bands onto the host's. The rise of the absorption edge, or of the Fermi level over the valence edge, missed our check: for 10 donors in oxides and GaN, HSE06's was always above the measured one, by a median of 0.24 eV, or 82%, and the meta-GGAs' by 0.23 to 0.29 eV. It had the right order in 39 of the 41 pairs of one lab's samples that differ by over 0.05 eV. Between two shapes of cell, for 120 donors and acceptors in r²SCAN, the dopant's effect on the Fermi level differed by a median of 0.006 eV (2% of its depth), and for one in ten by over 0.04 eV (9%). Its effect on the mass differed by under 4% of the mass for nine in ten."], "members": [{"member": "S", "HSE06": 0.241, "r²SCAN": 0.221, "TASK": 0.23, "LAK": 0.216}, {"member": "Se", "HSE06": 0.244, "r²SCAN": 0.224, "TASK": 0.236, "LAK": 0.219}, {"member": "Te", "HSE06": 0.239, "r²SCAN": 0.218, "TASK": 0.231, "LAK": 0.213}], "agreement": {"margin": 0.03, "all methods": {"on_each_member's_sign": {"agree": 3, "disagree": 0}, "on_each_pair's_order": {"agree": 0, "disagree": 0, "too_close_to_tell": 3}}, "r²SCAN against HSE06": {"on_each_member's_sign": {"agree": 3, "disagree": 0}, "on_each_pair's_order": {"agree": 0, "disagree": 0, "too_close_to_tell": 3}, "mean_difference": -0.0203, "mean_absolute_difference_as_percent_of_the_mean_size": 8.4, "mean_absolute_difference_in_changes_between_members_as_percent_of_their_mean_size": null}, "TASK against HSE06": {"on_each_member's_sign": {"agree": 3, "disagree": 0}, "on_each_pair's_order": {"agree": 0, "disagree": 0, "too_close_to_tell": 3}, "mean_difference": -0.009, "mean_absolute_difference_as_percent_of_the_mean_size": 3.7, "mean_absolute_difference_in_changes_between_members_as_percent_of_their_mean_size": null}, "LAK against HSE06": {"on_each_member's_sign": {"agree": 3, "disagree": 0}, "on_each_pair's_order": {"agree": 0, "disagree": 0, "too_close_to_tell": 3}, "mean_difference": -0.0253, "mean_absolute_difference_as_percent_of_the_mean_size": 10.5, "mean_absolute_difference_in_changes_between_members_as_percent_of_their_mean_size": null}}}, {"quantity": "the electrons' optical mass, in free electron masses", "methods_and_checks": ["Plane-wave PAW calculations in VASP 6.6.1 (our patched build) of ordered supercells with the undoped lattice, on r²SCAN's structures (with rVV10 in a layered host), with no spin–orbit coupling. Our own script unfolds their bands onto the host's. The masses missed our check against measured plasma energies: for 10 pairs of host and dopant, HSE06's median error was 32%, and the meta-GGAs' 19 to 34%. In HSE06, Mo in In₂O₃ got no mass, and counts as a miss. P in Ge was within 1%, Sn in In₂O₃ about 10% too light, C in GaAs 45% too heavy, and Nb in SrTiO₃ 65% too light. Two labs' masses for Al in ZnO themselves differ by a factor of 1.8. Between two shapes of cell, for 120 donors and acceptors in r²SCAN, the dopant's effect on the Fermi level differed by a median of 0.006 eV (2% of its depth), and for one in ten by over 0.04 eV (9%). Its effect on the mass differed by under 4% of the mass for nine in ten."], "members": [{"member": "S", "HSE06": 0.408, "r²SCAN": 0.421, "TASK": 0.408, "LAK": 0.449}, {"member": "Se", "HSE06": 0.404, "r²SCAN": 0.414, "TASK": 0.399, "LAK": 0.441}, {"member": "Te", "HSE06": 0.405, "r²SCAN": 0.413, "TASK": 0.396, "LAK": 0.438}], "agreement": {"margin": 0.03, "all methods": {"on_each_member's_sign": {"agree": 3, "disagree": 0}, "on_each_pair's_order": {"agree": 0, "disagree": 0, "too_close_to_tell": 3}}, "r²SCAN against HSE06": {"on_each_member's_sign": {"agree": 3, "disagree": 0}, "on_each_pair's_order": {"agree": 0, "disagree": 0, "too_close_to_tell": 3}, "mean_difference": 0.0103, "mean_absolute_difference_as_percent_of_the_mean_size": 2.5, "mean_absolute_difference_in_changes_between_members_as_percent_of_their_mean_size": null}, "TASK against HSE06": {"on_each_member's_sign": {"agree": 3, "disagree": 0}, "on_each_pair's_order": {"agree": 0, "disagree": 0, "too_close_to_tell": 3}, "mean_difference": -0.00467, "mean_absolute_difference_as_percent_of_the_mean_size": 1.2, "mean_absolute_difference_in_changes_between_members_as_percent_of_their_mean_size": null}, "LAK against HSE06": {"on_each_member's_sign": {"agree": 3, "disagree": 0}, "on_each_pair's_order": {"agree": 0, "disagree": 0, "too_close_to_tell": 3}, "mean_difference": 0.037, "mean_absolute_difference_as_percent_of_the_mean_size": 9.1, "mean_absolute_difference_in_changes_between_members_as_percent_of_their_mean_size": null}}}, {"quantity": "the electrons' optical mass over that of the undoped host's rigid bands with as many, less one, in %", "methods_and_checks": ["Plane-wave PAW calculations in VASP 6.6.1 (our patched build) of ordered supercells with the undoped lattice, on r²SCAN's structures (with rVV10 in a layered host), with no spin–orbit coupling. Our own script unfolds their bands onto the host's. Between two shapes of cell, for 120 donors and acceptors in r²SCAN, the dopant's effect on the Fermi level differed by a median of 0.006 eV (2% of its depth), and for one in ten by over 0.04 eV (9%). Its effect on the mass differed by under 4% of the mass for nine in ten."], "members": [{"member": "S", "HSE06": -2.0, "r²SCAN": 1.0, "TASK": 2.0, "LAK": 2.0}, {"member": "Se", "HSE06": -3.0, "r²SCAN": -1.0, "TASK": 0.0, "LAK": 0.0}, {"member": "Te", "HSE06": -3.0, "r²SCAN": -1.0, "TASK": -1.0, "LAK": 0.0}], "agreement": {"margin": 8.0, "all methods": {"on_each_member's_sign": {"agree": 0, "disagree": 0, "too_close_to_tell": 3}, "on_each_pair's_order": {"agree": 0, "disagree": 0, "too_close_to_tell": 3}}, "r²SCAN against HSE06": {"on_each_member's_sign": {"agree": 0, "disagree": 0, "too_close_to_tell": 3}, "on_each_pair's_order": {"agree": 0, "disagree": 0, "too_close_to_tell": 3}, "mean_difference": 2.33, "mean_absolute_difference_as_percent_of_the_mean_size": null, "mean_absolute_difference_in_changes_between_members_as_percent_of_their_mean_size": null}, "TASK against HSE06": {"on_each_member's_sign": {"agree": 0, "disagree": 0, "too_close_to_tell": 3}, "on_each_pair's_order": {"agree": 0, "disagree": 0, "too_close_to_tell": 3}, "mean_difference": 3.0, "mean_absolute_difference_as_percent_of_the_mean_size": null, "mean_absolute_difference_in_changes_between_members_as_percent_of_their_mean_size": null}, "LAK against HSE06": {"on_each_member's_sign": {"agree": 0, "disagree": 0, "too_close_to_tell": 3}, "on_each_pair's_order": {"agree": 0, "disagree": 0, "too_close_to_tell": 3}, "mean_difference": 3.33, "mean_absolute_difference_as_percent_of_the_mean_size": null, "mean_absolute_difference_in_changes_between_members_as_percent_of_their_mean_size": null}}}]}